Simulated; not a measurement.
{"formula": "MnRu5Al4", "space_group": "P4/mmm", "property": "magnetic ground state among collinear orders", "method": {"name": "r²SCAN", "program": "dft", "known_error": "On metals of V to Ni other than oxides and halides in our tests, it told rightly whether a magnet has a net moment or is an antiferromagnet in 82 of 96, made strong magnets' net moments 14% too large on average, and gave moments to 13 of 22 that have no magnetic order. Its competing phases and elements may have used any of our builds. Put on one zero, their energies agreed within 0.13 meV per atom in nine of ten, but about one magnetic run in fifty ended in another state."}, "notes": ["The moments are spins alone, and a site's is that within a sphere whose radius is about 0.4 of its atom's shortest bond.", "A label such as Ru2 counts that element's sites, in the structure's order.", "Plain r²SCAN's moments in the antiferromagnetic metals that we tested were about right where the measured ones are large, but 1 to 2 μB too high where those are about 2 μB or less. Plain r²SCAN also gives moments, small or large, to many metals that have no magnetic order."], "caution": "Some of these results are doubtful; see the notes after them.", "structure": {"cell": {"a": 2.981, "c": 14.928}, "sites": [["Mn", "1a", 0, 0, 0], ["Ru", "1d", 0.5, 0.5, 0.5], ["Ru", "2h", 0.5, 0.5, 0.0987], ["Ru", "2h", 0.5, 0.5, 0.2994], ["Al", "2g", 0, 0, 0.2023], ["Al", "2g", 0, 0, 0.4005]], "relaxed_in": "r²SCAN", "starting_structure": "a calculated one from the Alexandria database"}, "values": {"magnetic_order": "antiferromagnetic", "kind_of_order_is_decided_in_this_method": true, "net_moment_μB_per_formula_unit": 0.0, "site_moments_μB": {"Mn": [3.16, -3.16], "Ru2": [0.32, -0.32], "Ru3": [0.11, -0.11]}, "list_of_orders": [{"order": "spins opposed in none of the Mn–Mn pairs at 2.98 Å and half at 14.93 Å", "energy_meV_per_magnetic_atom": -6.8}, {"order": "the ground state's order (spins opposed in none of the Mn–Mn pairs at 2.98 Å and all at 14.93 Å)", "energy_meV_per_magnetic_atom": -4.0}, {"order": "parallel spins", "energy_meV_per_magnetic_atom": 0}, {"order": "spins opposed in 1/4 of the Mn–Mn pairs at 2.98 Å and none at 14.93 Å", "energy_meV_per_magnetic_atom": 5.5}, {"order": "spins opposed in all of the Mn–Mn pairs at 2.98 Å and none at 14.93 Å", "energy_meV_per_magnetic_atom": 54}]}, "ground_state": {"method": "r²SCAN", "program": "dft", "energy_above_hull_meV_per_atom": 25}, "notes_on_the_results": {"notes": ["By their coarse meshes of k-points, the list's energies can be several meV off.", "Spins are parallel out to 14.90 Å, and opposed in all of the Mn–Mn pairs at 14.93 Å and in none at 15.20 Å. The spins form alternating (001) layers, 14.9 Å apart.", "This is the lowest state found from ten collinear starts. The list's distances and energies, per Mn, are from rougher runs with fewer k-points, on the structure relaxed from parallel spins. With the full k-points, and relaxed only where that promised a gain, this state lies 6.7 meV per Mn below parallel spins. Relaxing this order promised next to no gain, so its structure is the one to which the parallel start relaxed. The order that is lowest in the list ends 2.3 meV per Mn above this one. The list leaves out further states, from +10.4 up."]}}